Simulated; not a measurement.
{"material": "amorphous Ga₀.₉B₀.₁O₁.₅ on GaN", "family": "amorphous insulators on GaN and silicon carbide", "design": {"channel": "GaN", "host": "Ga", "guest": "B", "share": 0.1, "nitrogen": 0}, "what": "one periodic stack of amorphous Ga₀.₉B₀.₁O₁.₅ and GaN(0001), with two interfaces", "formula": "Ga167B5H18N120O87", "method": "Quenched from the melt with the learned potential PET-MAD, and partly relaxed in r²SCAN with the channel's inner planes held. The barriers use this stack's line-up, HSE06 edges for the channel, and dielectric-dependent PBE0 edges for the vibrating glass. The channel is two mirrored halves, whose backs are capped with hydrogen and face each other across a gap.", "check_against_measurements": {"summary": "Barriers for holes were compared with 18 photoemission values from three groups, mostly of simple oxides on GaN. A change of insulator within one group's values was 0.63 eV off, against 1.03 eV for predicting no change, but among the metal oxides alone it was hardly better than predicting no change. Barriers for electrons failed the same check (1.6 eV off, no better than no change), and oxynitrides, the interface's own dipole and the other properties are unchecked.", "properties": {"barrier for holes": {"bar": "missed, with an error in a change of 0.63 eV, where 0.5 was allowed and predicting no change gives 1.03", "least_change_taken_as_resolved": "0.65 eV"}}, "failed": {"barrier for electrons": "an error in a change of 1.63 eV, against a bar of 0.50 and 1.60 for predicting no change"}}, "known_limit": "Against 12 measured cases on GaN and SiC, ten of this method's conduction edges were within about 0.8 eV, as often high as low. MgO's was about 3 eV too low, and that of an oxide of Al and Ti 1.5 eV too high. So a change in the barrier for electrons between insulators was no better than predicting none.", "caveats": ["By our own rule, a cell is partly crystallised if its cations' strongest Bragg peak is over half a perfect crystal's. Glassy ones have 0.15 to 0.4 of it, and some lie between.", "The hybrid's gaps of these glasses can miss those of real films by about 2 eV either way. Silica's is 9.9 eV against a measured 8.9 (Afanas'ev and Stesmans, 2000), and MgO's barriers on GaN are 2.3 eV for holes and 0.1 for electrons, against a measured 1.2 and 2.8 (Supardan and colleagues, 2019)."], "against_photoemission": "This very pair wasn't compared. In the check's Ga₂O₃ on GaN, the insulator's conduction edge over the channel's valence edge is 0.38 eV below one group's measured value, and the barrier for holes is within 0.1 eV of one group's measured value. This design may miss by another amount.", "quench_ps": 13.8, "partly_crystallised": false, "strongest_bragg_peak_of_the_cations": 0.228, "barriers_ev": {"electrons": 0.602, "holes": 1.371}, "r2scan_gap_at_one_k_point_ev": 2.005, "largest_force_left_ev_angstrom": 0.108, "structure_from_learned_potential": {"lattice_angstrom": [[9.567, 5.524, 0.0], [-9.567, 5.524, 0.0], [0.0, 0.0, 46.786]], "sites_fractional": [["Ga", 0.9936, 0.4939, 0.602], ["Ga", 0.1619, 0.8283, 0.5994], ["Ga", 0.0055, 0.9996, 0.6005], ["Ga", 0.1595, 0.3241, 0.603], ["Ga", 0.3267, 0.6592, 0.5973], ["Ga", 0.3346, 0.1708, 0.6014], ["Ga", 0.4994, 0.4999, 0.5985], ["Ga", 0.6625, 0.8318, 0.6007], ["Ga", 0.497, 0.9979, 0.5978], ["Ga", 0.6618, 0.3293, 0.5987], ["Ga", 0.8336, 0.6724, 0.6004], ["Ga", 0.8319, 0.1652, 0.5999], ["N", 0.1595, 0.6605, 0.5856], ["N", 0.3293, 1.0, 0.5872], ["N", 0.168, 0.1666, 0.5861], ["N", 0.3268, 0.4907, 0.5868], ["N", 0.496, 0.8296, 0.5853], ["N", 0.4982, 0.3325, 0.5852], ["N", 0.6658, 0.6684, 0.5858], ["N", 0.8342, 0.9976, 0.5879], ["N", 0.6661, 0.1642, 0.5853], ["N", 0.8301, 0.5007, 0.5878], ["N", 0.9994, 0.8326, 0.5853], ["N", 0.9985, 0.3311, 0.5869], ["Ga", 0.165, 0.6656, 0.5442], ["Ga", 0.3322, 0.0005, 0.5447], ["Ga", 0.1672, 0.1672, 0.5448], ["Ga", 0.3317, 0.4974, 0.5446], ["Ga", 0.5, 0.8328, 0.5439], ["Ga", 0.4993, 0.3327, 0.544], ["Ga", 0.667, 0.6672, 0.5443], ["Ga", 0.8338, 0.9995, 0.5451], ["Ga", 0.6672, 0.1666, 0.5439], ["Ga", 0.8336, 0.5007, 0.5451], ["Ga", 0.9998, 0.8334, 0.5441], ["Ga", 0.0007, 0.3335, 0.545], ["N", 0.0, 0.5, 0.5305], ["N", 0.1667, 0.8333, 0.5305], ["N", 0.0, 0.0, 0.5305], ["N", 0.1667, 0.3333, 0.5305], ["N", 0.3333, 0.6667, 0.5305], ["N", 0.3333, 0.1667, 0.5305], ["N", 0.5, 0.5, 0.5305], ["N", 0.6667, 0.8333, 0.5305], ["N", 0.5, 0.0, 0.5305], ["N", 0.6667, 0.3333, 0.5305], ["N", 0.8333, 0.6667, 0.5305], ["N", 0.8333, 0.1667, 0.5305], ["Ga", 0.0, 0.5, 0.4887], ["Ga", 0.1667, 0.8333, 0.4887], ["Ga", 0.0, 0.0, 0.4887], ["Ga", 0.1667, 0.3333, 0.4887], ["Ga", 0.3333, 0.6667, 0.4887], ["Ga", 0.3333, 0.1667, 0.4887], ["Ga", 0.5, 0.5, 0.4887], ["Ga", 0.6667, 0.8333, 0.4887], ["Ga", 0.5, 0.0, 0.4887], ["Ga", 0.6667, 0.3333, 0.4887], ["Ga", 0.8333, 0.6667, 0.4887], ["Ga", 0.8333, 0.1667, 0.4887], ["N", 0.1667, 0.6667, 0.475], ["N", 0.3333, 1.0, 0.475], ["N", 0.1667, 0.1667, 0.475], ["N", 0.3333, 0.5, 0.475], ["N", 0.5, 0.8333, 0.475], ["N", 0.5, 0.3333, 0.475], ["N", 0.6667, 0.6667, 0.475], ["N", 0.8333, 1.0, 0.475], ["N", 0.6667, 0.1667, 0.475], ["N", 0.8333, 0.5, 0.475], ["N", 0.0, 0.8333, 0.475], ["N", 1.0, 0.3333, 0.475], ["Ga", 0.1667, 0.6667, 0.4332], ["Ga", 0.3333, 1.0, 0.4332], ["Ga", 0.1667, 0.1667, 0.4332], ["Ga", 0.3333, 0.5, 0.4332], ["Ga", 0.5, 0.8333, 0.4332], ["Ga", 0.5, 0.3333, 0.4332], ["Ga", 0.6667, 0.6667, 0.4332], ["Ga", 0.8333, 1.0, 0.4332], ["Ga", 0.6667, 0.1667, 0.4332], ["Ga", 0.8333, 0.5, 0.4332], ["Ga", 0.0, 0.8333, 0.4332], ["Ga", 1.0, 0.3333, 0.4332], ["N", 0.0, 0.5, 0.4195], ["N", 0.1667, 0.8333, 0.4195], ["N", 0.0, 0.0, 0.4195], ["N", 0.1667, 0.3333, 0.4195], ["N", 0.3333, 0.6667, 0.4195], ["N", 0.3333, 0.1667, 0.4195], ["N", 0.5, 0.5, 0.4195], ["N", 0.6667, 0.8333, 0.4195], ["N", 0.5, 0.0, 0.4195], ["N", 0.6667, 0.3333, 0.4195], ["N", 0.8333, 0.6667, 0.4195], ["N", 0.8333, 0.1667, 0.4195], ["Ga", 0.0, 0.5, 0.3777], ["Ga", 0.1667, 0.8333, 0.3777], ["Ga", 0.0, 0.0, 0.3777], ["Ga", 0.1667, 0.3333, 0.3777], ["Ga", 0.3333, 0.6667, 0.3777], ["Ga", 0.3333, 0.1667, 0.3777], ["Ga", 0.5, 0.5, 0.3777], ["Ga", 0.6667, 0.8333, 0.3777], ["Ga", 0.5, 0.0, 0.3777], ["Ga", 0.6667, 0.3333, 0.3777], ["Ga", 0.8333, 0.6667, 0.3777], ["Ga", 0.8333, 0.1667, 0.3777], ["N", 0.1667, 0.6667, 0.364], ["N", 0.3333, 1.0, 0.364], ["N", 0.1667, 0.1667, 0.364], ["N", 0.3333, 0.5, 0.364], ["N", 0.5, 0.8333, 0.364], ["N", 0.5, 0.3333, 0.364], ["N", 0.6667, 0.6667, 0.364], ["N", 0.8333, 1.0, 0.364], ["N", 0.6667, 0.1667, 0.364], ["N", 0.8333, 0.5, 0.364], ["N", 0.0, 0.8333, 0.364], ["N", 1.0, 0.3333, 0.364], ["H", 0.3333, 1.0, 0.3422], ["H", 0.1667, 0.1667, 0.3422], ["H", 0.3333, 0.5, 0.3422], ["H", 0.5, 0.8333, 0.3422], ["H", 0.6667, 0.6667, 0.3422], ["H", 0.6667, 0.1667, 0.3422], ["H", 0.8333, 0.5, 0.3422], ["H", 0.0, 0.8333, 0.3422], ["H", 1.0, 0.3333, 0.3422], ["Ga", 0.9999, 0.4993, 0.0005], ["Ga", 0.1665, 0.8347, 0.0004], ["Ga", 0.9983, 0.9996, 0.9983], ["Ga", 0.1674, 0.3333, 0.001], ["Ga", 0.3342, 0.6691, 0.9984], ["Ga", 0.3386, 0.1685, 0.0005], ["Ga", 0.4971, 0.4985, 0.0007], ["Ga", 0.6648, 0.8333, 0.9998], ["Ga", 0.5001, 0.0004, 0.0018], ["Ga", 0.6717, 0.3422, 0.0011], ["Ga", 0.8347, 0.6686, 0.9992], ["Ga", 0.8294, 0.1643, 0.0024], ["N", 0.1673, 0.6652, 0.0131], ["N", 0.3347, 0.0015, 0.0145], ["N", 0.1669, 0.1647, 0.0127], ["N", 0.331, 0.5026, 0.0139], ["N", 0.4993, 0.8325, 0.014], ["N", 0.5028, 0.337, 0.0148], ["N", 0.6665, 0.6664, 0.013], ["N", 0.8319, 0.9982, 0.0139], ["N", 0.6652, 0.1702, 0.0141], ["N", 0.8386, 0.5063, 0.0142], ["N", 0.9992, 0.8352, 0.0133], ["N", 0.9991, 0.3319, 0.0139], ["Ga", 0.1674, 0.6665, 0.0551], ["Ga", 0.3334, 0.0003, 0.0557], ["Ga", 0.1664, 0.1657, 0.055], ["Ga", 0.3331, 0.501, 0.0555], ["Ga", 0.4998, 0.8325, 0.0555], ["Ga", 0.5004, 0.3339, 0.0559], ["Ga", 0.667, 0.6666, 0.055], ["Ga", 0.8334, 0.9991, 0.0555], ["Ga", 0.6662, 0.1673, 0.0559], ["Ga", 0.8343, 0.5014, 0.0557], ["Ga", 0.9998, 0.8337, 0.055], ["Ga", 0.0003, 0.3336, 0.0557], ["N", 0.0, 0.5, 0.0692], ["N", 0.1667, 0.8333, 0.0692], ["N", 0.0, 0.0, 0.0692], ["N", 0.1667, 0.3333, 0.0692], ["N", 0.3333, 0.6667, 0.0692], ["N", 0.3333, 0.1667, 0.0692], ["N", 0.5, 0.5, 0.0692], ["N", 0.6667, 0.8333, 0.0692], ["N", 0.5, 0.0, 0.0692], ["N", 0.6667, 0.3333, 0.0692], ["N", 0.8333, 0.6667, 0.0692], ["N", 0.8333, 0.1667, 0.0692], ["Ga", 0.0, 0.5, 0.111], ["Ga", 0.1667, 0.8333, 0.111], ["Ga", 0.0, 0.0, 0.111], ["Ga", 0.1667, 0.3333, 0.111], ["Ga", 0.3333, 0.6667, 0.111], ["Ga", 0.3333, 0.1667, 0.111], ["Ga", 0.5, 0.5, 0.111], ["Ga", 0.6667, 0.8333, 0.111], ["Ga", 0.5, 0.0, 0.111], ["Ga", 0.6667, 0.3333, 0.111], ["Ga", 0.8333, 0.6667, 0.111], ["Ga", 0.8333, 0.1667, 0.111], ["N", 0.1667, 0.6667, 0.1247], ["N", 0.3333, 1.0, 0.1247], ["N", 0.1667, 0.1667, 0.1247], ["N", 0.3333, 0.5, 0.1247], ["N", 0.5, 0.8333, 0.1247], ["N", 0.5, 0.3333, 0.1247], ["N", 0.6667, 0.6667, 0.1247], ["N", 0.8333, 1.0, 0.1247], ["N", 0.6667, 0.1667, 0.1247], ["N", 0.8333, 0.5, 0.1247], ["N", 0.0, 0.8333, 0.1247], ["N", 1.0, 0.3333, 0.1247], ["Ga", 0.1667, 0.6667, 0.1665], ["Ga", 0.3333, 1.0, 0.1665], ["Ga", 0.1667, 0.1667, 0.1665], ["Ga", 0.3333, 0.5, 0.1665], ["Ga", 0.5, 0.8333, 0.1665], ["Ga", 0.5, 0.3333, 0.1665], ["Ga", 0.6667, 0.6667, 0.1665], ["Ga", 0.8333, 1.0, 0.1665], ["Ga", 0.6667, 0.1667, 0.1665], ["Ga", 0.8333, 0.5, 0.1665], ["Ga", 0.0, 0.8333, 0.1665], ["Ga", 1.0, 0.3333, 0.1665], ["N", 0.0, 0.5, 0.1802], ["N", 0.1667, 0.8333, 0.1802], ["N", 0.0, 0.0, 0.1802], ["N", 0.1667, 0.3333, 0.1802], ["N", 0.3333, 0.6667, 0.1802], ["N", 0.3333, 0.1667, 0.1802], ["N", 0.5, 0.5, 0.1802], ["N", 0.6667, 0.8333, 0.1802], ["N", 0.5, 0.0, 0.1802], ["N", 0.6667, 0.3333, 0.1802], ["N", 0.8333, 0.6667, 0.1802], ["N", 0.8333, 0.1667, 0.1802], ["Ga", 0.0, 0.5, 0.222], ["Ga", 0.1667, 0.8333, 0.222], ["Ga", 0.0, 0.0, 0.222], ["Ga", 0.1667, 0.3333, 0.222], ["Ga", 0.3333, 0.6667, 0.222], ["Ga", 0.3333, 0.1667, 0.222], ["Ga", 0.5, 0.5, 0.222], ["Ga", 0.6667, 0.8333, 0.222], ["Ga", 0.5, 0.0, 0.222], ["Ga", 0.6667, 0.3333, 0.222], ["Ga", 0.8333, 0.6667, 0.222], ["Ga", 0.8333, 0.1667, 0.222], ["N", 0.1667, 0.6667, 0.2357], ["N", 0.3333, 1.0, 0.2357], ["N", 0.1667, 0.1667, 0.2357], ["N", 0.3333, 0.5, 0.2357], ["N", 0.5, 0.8333, 0.2357], ["N", 0.5, 0.3333, 0.2357], ["N", 0.6667, 0.6667, 0.2357], ["N", 0.8333, 1.0, 0.2357], ["N", 0.6667, 0.1667, 0.2357], ["N", 0.8333, 0.5, 0.2357], ["N", 0.0, 0.8333, 0.2357], ["N", 1.0, 0.3333, 0.2357], ["H", 0.3333, 1.0, 0.2575], ["H", 0.1667, 0.1667, 0.2575], ["H", 0.3333, 0.5, 0.2575], ["H", 0.5, 0.8333, 0.2575], ["H", 0.6667, 0.6667, 0.2575], ["H", 0.6667, 0.1667, 0.2575], ["H", 0.8333, 0.5, 0.2575], ["H", 0.0, 0.8333, 0.2575], ["H", 1.0, 0.3333, 0.2575], ["Ga", 0.0191, 0.8449, 0.6592], ["O", 0.1273, 0.2714, 0.6418], ["O", 0.0542, 0.8456, 0.7944], ["O", 0.8053, 0.4041, 0.7866], ["O", 0.3457, 0.6026, 0.8513], ["O", 0.5045, 0.9902, 0.9618], ["O", 0.8677, 0.8735, 0.8376], ["O", 0.3553, 0.6972, 0.957], ["Ga", 0.9929, 0.3232, 0.9465], ["O", 0.0132, 0.6439, 0.9149], ["Ga", 0.4987, 0.013, 0.7915], ["Ga", 0.6894, 0.326, 0.877], ["O", 0.0417, 0.6121, 0.6871], ["Ga", 0.1106, 0.1163, 0.8499], ["O", 0.5878, 0.5509, 0.7369], ["Ga", 0.4795, 0.6448, 0.9398], ["Ga", 0.6061, 0.3005, 0.7822], ["O", 0.7407, 0.4626, 0.9056], ["O", 0.6288, 0.2896, 0.6372], ["O", 0.0708, 0.4748, 0.7432], ["O", 0.5939, 0.2995, 0.7413], ["O", 0.9543, 0.1187, 0.8659], ["Ga", 0.0037, 0.6975, 0.718], ["Ga", 0.7854, 0.9638, 0.8803], ["O", 0.2629, 0.285, 0.8641], ["Ga", 0.3586, 0.478, 0.8721], ["O", 0.8791, 0.9175, 0.9076], ["Ga", 0.4544, 0.5305, 0.7092], ["O", 0.7636, 0.1589, 0.7445], ["O", 0.3431, 0.9289, 0.9096], ["Ga", 0.3273, 0.8502, 0.9451], ["O", 0.0761, 0.023, 0.7449], ["Ga", 0.24, 0.6433, 0.736], ["O", 0.8304, 0.7409, 0.7771], ["O", 0.618, 0.0014, 0.6875], ["O", 0.3575, 0.2156, 0.6411], ["Ga", 0.0219, 0.079, 0.9248], ["O", 0.9438, 0.8045, 0.6983], ["O", 0.9852, 0.664, 0.7592], ["O", 0.2011, 0.7876, 0.727], ["Ga", 0.6319, 0.5016, 0.8317], ["O", 0.6295, 0.175, 0.8095], ["O", 0.3732, 0.2037, 0.9623], ["O", 0.0916, 0.1177, 0.8116], ["O", 0.5051, 0.9909, 0.6373], ["O", 0.5748, 0.447, 0.7944], ["O", 0.3558, 0.4965, 0.9124], ["O", 0.356, 0.6755, 0.7649], ["O", 0.9721, 0.3191, 0.6917], ["O", 0.1919, 0.9886, 0.6821], ["Ga", 0.0017, 0.2062, 0.7928], ["Ga", 0.5297, 0.3628, 0.6579], ["O", 0.1792, 0.8372, 0.9624], ["O", 0.5281, 0.5091, 0.6374], ["O", 0.0861, 0.2424, 0.7554], ["Ga", 0.8002, 0.8059, 0.941], ["O", 0.3304, 0.7884, 0.6797], ["O", 0.4654, 0.3327, 0.9156], ["B", 0.0525, 0.5962, 0.8918], ["O", 0.2941, 0.2412, 0.7472], ["Ga", 0.651, 0.4486, 0.7143], ["Ga", 0.8061, 0.3101, 0.8219], ["Ga", 0.9656, 0.1894, 0.6649], ["O", 0.6534, 0.6728, 0.8228], ["O", 0.7425, 0.4285, 0.8427], ["Ga", 0.7289, 0.9811, 0.7573], ["Ga", 0.8928, 0.4317, 0.6811], ["Ga", 0.91, 0.4657, 0.7551], ["O", 0.9617, 0.9776, 0.9591], ["O", 0.6273, 0.8096, 0.6402], ["O", 0.4564, 0.8386, 0.8054], ["O", 0.026, 0.4582, 0.8921], ["Ga", 0.975, 0.9853, 0.711], ["Ga", 0.6373, 0.6267, 0.7736], ["Ga", 0.9462, 0.9279, 0.8004], ["Ga", 0.6703, 0.6588, 0.6577], ["O", 0.9988, 0.4861, 0.6415], ["O", 0.9746, 0.4683, 0.9605], ["B", 0.1543, 0.1632, 0.7492], ["O", 0.5357, 0.4843, 0.866], ["O", 0.1531, 0.3246, 0.961], ["Ga", 0.453, 0.7805, 0.8422], ["Ga", 0.6411, 0.1403, 0.7171], ["O", 0.7888, 0.9152, 0.7276], ["Ga", 0.4695, 0.8189, 0.6536], ["O", 0.8423, 0.7301, 0.6388], ["O", 0.3166, 0.6585, 0.6365], ["O", 0.9717, 0.3121, 0.8179], ["O", 0.9648, 0.2132, 0.9155], ["O", 0.8531, 0.0242, 0.7874], ["Ga", 0.8666, 0.5353, 0.9389], ["Ga", 0.6539, 0.1464, 0.6553], ["Ga", 0.1624, 0.6539, 0.6558], ["O", 0.1299, 0.7889, 0.6383], ["Ga", 0.5364, 0.2537, 0.9419], ["O", 0.8416, 0.4951, 0.7206], ["O", 0.5341, 0.9276, 0.7601], ["O", 0.6528, 0.845, 0.8533], ["Ga", 0.2355, 0.8706, 0.8742], ["O", 0.4575, 0.4933, 0.9623], ["O", 0.7803, 0.2336, 0.8645], ["O", 0.8204, 0.1702, 0.6398], ["O", 0.7075, 0.272, 0.6868], ["O", 0.649, 0.9747, 0.9036], ["O", 0.6001, 0.7706, 0.7751], ["Ga", 0.6037, 0.5107, 0.9026], ["B", 0.9591, 0.7463, 0.7772], ["Ga", 0.3166, 0.3374, 0.9395], ["O", 0.111, 0.1862, 0.696], ["O", 0.4984, 0.1862, 0.8743], ["O", 0.1244, 0.6865, 0.87], ["O", 0.8788, 0.9974, 0.6768], ["O", 0.5789, 0.6993, 0.6884], ["O", 0.6906, 0.3796, 0.9623], ["B", 0.4794, 0.7865, 0.7746], ["O", 0.4161, 0.911, 0.8592], ["Ga", 0.2972, 0.917, 0.6973], ["O", 0.7025, 0.5168, 0.6766], ["Ga", 0.197, 0.152, 0.6626], ["Ga", 0.336, 0.1917, 0.8865], ["Ga", 0.3996, 0.1631, 0.7414], ["Ga", 0.518, 0.0338, 0.8894], ["Ga", 0.1044, 0.3468, 0.7196], ["O", 0.1985, 0.0195, 0.8681], ["O", 0.4426, 0.0693, 0.7148], ["O", 0.6387, 0.6742, 0.9181], ["Ga", 0.6708, 0.0563, 0.9401], ["Ga", 0.7021, 0.896, 0.6928], ["O", 0.8358, 0.6706, 0.9587], ["O", 0.4545, 0.3694, 0.6948], ["O", 0.2815, 0.5136, 0.7138], ["O", 0.2065, 0.1716, 0.9175], ["B", 0.7268, 0.7952, 0.8367], ["O", 0.8249, 0.1654, 0.9626], ["O", 0.4245, 0.1195, 0.7787], ["O", 0.6556, 0.8248, 0.9598], ["O", 0.6194, 0.1745, 0.9203], ["Ga", 0.9566, 0.283, 0.8781], ["O", 0.0622, 0.0051, 0.6381]]}, "structure_after_r2scan": {"lattice_angstrom": [[9.567, 5.524, 0.0], [-9.567, 5.524, 0.0], [0.0, 0.0, 46.786]], "sites_fractional": [["Ga", 0.9953, 0.4947, 0.6018], ["Ga", 0.1629, 0.8285, 0.5993], ["Ga", 0.0068, 0.9998, 0.6003], ["Ga", 0.1603, 0.3242, 0.6027], ["Ga", 0.3283, 0.6602, 0.5969], ["Ga", 0.3357, 0.1715, 0.6012], ["Ga", 0.5007, 0.5004, 0.5982], ["Ga", 0.6637, 0.832, 0.6], ["Ga", 0.4985, 0.9985, 0.5978], ["Ga", 0.663, 0.3296, 0.5987], ["Ga", 0.8346, 0.673, 0.6002], ["Ga", 0.8333, 0.1657, 0.5999], ["N", 0.1608, 0.661, 0.5855], ["N", 0.3306, 0.0004, 0.5873], ["N", 0.1692, 0.1671, 0.5859], ["N", 0.328, 0.4914, 0.5867], ["N", 0.4973, 0.8305, 0.5851], ["N", 0.4996, 0.333, 0.5851], ["N", 0.6671, 0.6687, 0.5854], ["N", 0.8356, 0.9983, 0.5877], ["N", 0.6675, 0.1648, 0.5853], ["N", 0.8314, 0.5012, 0.5878], ["N", 0.0007, 0.833, 0.5851], ["N", 0.9995, 0.3316, 0.5868], ["Ga", 0.165, 0.6656, 0.5442], ["Ga", 0.3324, 0.0006, 0.5448], ["Ga", 0.1674, 0.1673, 0.5447], ["Ga", 0.3318, 0.4974, 0.5446], ["Ga", 0.5002, 0.833, 0.5438], ["Ga", 0.4995, 0.3328, 0.544], ["Ga", 0.6672, 0.6673, 0.5442], ["Ga", 0.834, 0.9998, 0.5451], ["Ga", 0.6674, 0.1667, 0.5439], ["Ga", 0.8337, 0.5008, 0.5451], ["Ga", 1.0, 0.8335, 0.5441], ["Ga", 0.0008, 0.3336, 0.545], ["N", 0.0, 0.5, 0.5305], ["N", 0.1667, 0.8333, 0.5305], ["N", 0.0, 0.0, 0.5305], ["N", 0.1667, 0.3333, 0.5305], ["N", 0.3333, 0.6667, 0.5305], ["N", 0.3333, 0.1667, 0.5305], ["N", 0.5, 0.5, 0.5305], ["N", 0.6667, 0.8333, 0.5305], ["N", 0.5, 0.0, 0.5305], ["N", 0.6667, 0.3333, 0.5305], ["N", 0.8333, 0.6667, 0.5305], ["N", 0.8333, 0.1667, 0.5305], ["Ga", 0.0, 0.5, 0.4887], ["Ga", 0.1667, 0.8333, 0.4887], ["Ga", 0.0, 0.0, 0.4887], ["Ga", 0.1667, 0.3333, 0.4887], ["Ga", 0.3333, 0.6667, 0.4887], ["Ga", 0.3333, 0.1667, 0.4887], ["Ga", 0.5, 0.5, 0.4887], ["Ga", 0.6667, 0.8333, 0.4887], ["Ga", 0.5, 0.0, 0.4887], ["Ga", 0.6667, 0.3333, 0.4887], ["Ga", 0.8333, 0.6667, 0.4887], ["Ga", 0.8333, 0.1667, 0.4887], ["N", 0.1667, 0.6667, 0.475], ["N", 0.3333, 1.0, 0.475], ["N", 0.1667, 0.1667, 0.475], ["N", 0.3333, 0.5, 0.475], ["N", 0.5, 0.8333, 0.475], ["N", 0.5, 0.3333, 0.475], ["N", 0.6667, 0.6667, 0.475], ["N", 0.8333, 1.0, 0.475], ["N", 0.6667, 0.1667, 0.475], ["N", 0.8333, 0.5, 0.475], ["N", 0.0, 0.8333, 0.475], ["N", 1.0, 0.3333, 0.475], ["Ga", 0.1667, 0.6667, 0.4332], ["Ga", 0.3333, 1.0, 0.4332], ["Ga", 0.1667, 0.1667, 0.4332], ["Ga", 0.3333, 0.5, 0.4332], ["Ga", 0.5, 0.8333, 0.4332], ["Ga", 0.5, 0.3333, 0.4332], ["Ga", 0.6667, 0.6667, 0.4332], ["Ga", 0.8333, 1.0, 0.4332], ["Ga", 0.6667, 0.1667, 0.4332], ["Ga", 0.8333, 0.5, 0.4332], ["Ga", 0.0, 0.8333, 0.4332], ["Ga", 1.0, 0.3333, 0.4332], ["N", 0.0, 0.5, 0.4195], ["N", 0.1667, 0.8333, 0.4195], ["N", 0.0, 0.0, 0.4195], ["N", 0.1667, 0.3333, 0.4195], ["N", 0.3333, 0.6667, 0.4195], ["N", 0.3333, 0.1667, 0.4195], ["N", 0.5, 0.5, 0.4195], ["N", 0.6667, 0.8333, 0.4195], ["N", 0.5, 0.0, 0.4195], ["N", 0.6667, 0.3333, 0.4195], ["N", 0.8333, 0.6667, 0.4195], ["N", 0.8333, 0.1667, 0.4195], ["Ga", 0.0, 0.5, 0.3777], ["Ga", 0.1667, 0.8333, 0.3777], ["Ga", 0.0, 0.0, 0.3777], ["Ga", 0.1667, 0.3333, 0.3777], ["Ga", 0.3333, 0.6667, 0.3777], ["Ga", 0.3333, 0.1667, 0.3777], ["Ga", 0.5, 0.5, 0.3777], ["Ga", 0.6667, 0.8333, 0.3777], ["Ga", 0.5, 0.0, 0.3777], ["Ga", 0.6667, 0.3333, 0.3777], ["Ga", 0.8333, 0.6667, 0.3777], ["Ga", 0.8333, 0.1667, 0.3777], ["N", 0.1667, 0.6667, 0.364], ["N", 0.3333, 1.0, 0.364], ["N", 0.1667, 0.1667, 0.364], ["N", 0.3333, 0.5, 0.364], ["N", 0.5, 0.8333, 0.364], ["N", 0.5, 0.3333, 0.364], ["N", 0.6667, 0.6667, 0.364], ["N", 0.8333, 1.0, 0.364], ["N", 0.6667, 0.1667, 0.364], ["N", 0.8333, 0.5, 0.364], ["N", 0.0, 0.8333, 0.364], ["N", 1.0, 0.3333, 0.364], ["H", 0.3333, 1.0, 0.3422], ["H", 0.1667, 0.1667, 0.3422], ["H", 0.3333, 0.5, 0.3422], ["H", 0.5, 0.8333, 0.3422], ["H", 0.6667, 0.6667, 0.3422], ["H", 0.6667, 0.1667, 0.3422], ["H", 0.8333, 0.5, 0.3422], ["H", 0.0, 0.8333, 0.3422], ["H", 1.0, 0.3333, 0.3422], ["Ga", 0.0007, 0.5002, 0.0002], ["Ga", 0.1673, 0.8355, 0.0], ["Ga", 0.9989, 0.0003, 0.9982], ["Ga", 0.1683, 0.3341, 0.0008], ["Ga", 0.3351, 0.6698, 0.9982], ["Ga", 0.3393, 0.1692, 0.0002], ["Ga", 0.4979, 0.4993, 0.0005], ["Ga", 0.6654, 0.8338, 0.9996], ["Ga", 0.501, 0.001, 0.0015], ["Ga", 0.6724, 0.3431, 0.0007], ["Ga", 0.8354, 0.6693, 0.9989], ["Ga", 0.8301, 0.1649, 0.0021], ["N", 0.1682, 0.6659, 0.013], ["N", 0.3356, 0.0023, 0.0142], ["N", 0.1677, 0.1655, 0.0126], ["N", 0.3319, 0.5033, 0.0137], ["N", 0.5001, 0.8331, 0.0139], ["N", 0.5036, 0.3379, 0.0146], ["N", 0.6673, 0.667, 0.0128], ["N", 0.8325, 0.999, 0.0137], ["N", 0.6661, 0.1711, 0.0139], ["N", 0.8394, 0.5071, 0.014], ["N", 0.9999, 0.8358, 0.0131], ["N", 0.9999, 0.3326, 0.0137], ["Ga", 0.1674, 0.6665, 0.055], ["Ga", 0.3335, 0.0005, 0.0556], ["Ga", 0.1665, 0.1658, 0.0549], ["Ga", 0.3332, 0.5011, 0.0554], ["Ga", 0.4998, 0.8327, 0.0555], ["Ga", 0.5004, 0.334, 0.0558], ["Ga", 0.667, 0.6666, 0.055], ["Ga", 0.8334, 0.9992, 0.0554], ["Ga", 0.6661, 0.1674, 0.0558], ["Ga", 0.8344, 0.5016, 0.0556], ["Ga", 0.9998, 0.8337, 0.0549], ["Ga", 0.0003, 0.3337, 0.0556], ["N", 0.0, 0.5, 0.0692], ["N", 0.1667, 0.8333, 0.0692], ["N", 0.0, 0.0, 0.0692], ["N", 0.1667, 0.3333, 0.0692], ["N", 0.3333, 0.6667, 0.0692], ["N", 0.3333, 0.1667, 0.0692], ["N", 0.5, 0.5, 0.0692], ["N", 0.6667, 0.8333, 0.0692], ["N", 0.5, 0.0, 0.0692], ["N", 0.6667, 0.3333, 0.0692], ["N", 0.8333, 0.6667, 0.0692], ["N", 0.8333, 0.1667, 0.0692], ["Ga", 0.0, 0.5, 0.111], ["Ga", 0.1667, 0.8333, 0.111], ["Ga", 0.0, 0.0, 0.111], ["Ga", 0.1667, 0.3333, 0.111], ["Ga", 0.3333, 0.6667, 0.111], ["Ga", 0.3333, 0.1667, 0.111], ["Ga", 0.5, 0.5, 0.111], ["Ga", 0.6667, 0.8333, 0.111], ["Ga", 0.5, 0.0, 0.111], ["Ga", 0.6667, 0.3333, 0.111], ["Ga", 0.8333, 0.6667, 0.111], ["Ga", 0.8333, 0.1667, 0.111], ["N", 0.1667, 0.6667, 0.1247], ["N", 0.3333, 1.0, 0.1247], ["N", 0.1667, 0.1667, 0.1247], ["N", 0.3333, 0.5, 0.1247], ["N", 0.5, 0.8333, 0.1247], ["N", 0.5, 0.3333, 0.1247], ["N", 0.6667, 0.6667, 0.1247], ["N", 0.8333, 1.0, 0.1247], ["N", 0.6667, 0.1667, 0.1247], ["N", 0.8333, 0.5, 0.1247], ["N", 0.0, 0.8333, 0.1247], ["N", 1.0, 0.3333, 0.1247], ["Ga", 0.1667, 0.6667, 0.1665], ["Ga", 0.3333, 1.0, 0.1665], ["Ga", 0.1667, 0.1667, 0.1665], ["Ga", 0.3333, 0.5, 0.1665], ["Ga", 0.5, 0.8333, 0.1665], ["Ga", 0.5, 0.3333, 0.1665], ["Ga", 0.6667, 0.6667, 0.1665], ["Ga", 0.8333, 1.0, 0.1665], ["Ga", 0.6667, 0.1667, 0.1665], ["Ga", 0.8333, 0.5, 0.1665], ["Ga", 0.0, 0.8333, 0.1665], ["Ga", 1.0, 0.3333, 0.1665], ["N", 0.0, 0.5, 0.1802], ["N", 0.1667, 0.8333, 0.1802], ["N", 0.0, 0.0, 0.1802], ["N", 0.1667, 0.3333, 0.1802], ["N", 0.3333, 0.6667, 0.1802], ["N", 0.3333, 0.1667, 0.1802], ["N", 0.5, 0.5, 0.1802], ["N", 0.6667, 0.8333, 0.1802], ["N", 0.5, 0.0, 0.1802], ["N", 0.6667, 0.3333, 0.1802], ["N", 0.8333, 0.6667, 0.1802], ["N", 0.8333, 0.1667, 0.1802], ["Ga", 0.0, 0.5, 0.222], ["Ga", 0.1667, 0.8333, 0.222], ["Ga", 0.0, 0.0, 0.222], ["Ga", 0.1667, 0.3333, 0.222], ["Ga", 0.3333, 0.6667, 0.222], ["Ga", 0.3333, 0.1667, 0.222], ["Ga", 0.5, 0.5, 0.222], ["Ga", 0.6667, 0.8333, 0.222], ["Ga", 0.5, 0.0, 0.222], ["Ga", 0.6667, 0.3333, 0.222], ["Ga", 0.8333, 0.6667, 0.222], ["Ga", 0.8333, 0.1667, 0.222], ["N", 0.1667, 0.6667, 0.2357], ["N", 0.3333, 1.0, 0.2357], ["N", 0.1667, 0.1667, 0.2357], ["N", 0.3333, 0.5, 0.2357], ["N", 0.5, 0.8333, 0.2357], ["N", 0.5, 0.3333, 0.2357], ["N", 0.6667, 0.6667, 0.2357], ["N", 0.8333, 1.0, 0.2357], ["N", 0.6667, 0.1667, 0.2357], ["N", 0.8333, 0.5, 0.2357], ["N", 0.0, 0.8333, 0.2357], ["N", 1.0, 0.3333, 0.2357], ["H", 0.3333, 1.0, 0.2575], ["H", 0.1667, 0.1667, 0.2575], ["H", 0.3333, 0.5, 0.2575], ["H", 0.5, 0.8333, 0.2575], ["H", 0.6667, 0.6667, 0.2575], ["H", 0.6667, 0.1667, 0.2575], ["H", 0.8333, 0.5, 0.2575], ["H", 0.0, 0.8333, 0.2575], ["H", 1.0, 0.3333, 0.2575], ["Ga", 0.0216, 0.8451, 0.659], ["O", 0.1279, 0.2701, 0.6413], ["O", 0.0595, 0.8501, 0.7947], ["O", 0.8096, 0.408, 0.7864], ["O", 0.3509, 0.6049, 0.8504], ["O", 0.5062, 0.992, 0.9615], ["O", 0.872, 0.8774, 0.8376], ["O", 0.3571, 0.6981, 0.9568], ["Ga", 0.9946, 0.3249, 0.9464], ["O", 0.0148, 0.6443, 0.9143], ["Ga", 0.502, 0.0161, 0.7915], ["Ga", 0.6906, 0.3285, 0.8765], ["O", 0.0475, 0.6132, 0.6872], ["Ga", 0.1142, 0.1184, 0.8499], ["O", 0.5951, 0.5585, 0.7363], ["Ga", 0.4813, 0.6458, 0.9396], ["Ga", 0.6108, 0.3039, 0.7818], ["O", 0.7435, 0.4649, 0.9051], ["O", 0.6302, 0.2899, 0.6371], ["O", 0.0759, 0.4784, 0.743], ["O", 0.5997, 0.3049, 0.7407], ["O", 0.958, 0.1226, 0.8655], ["Ga", 0.0088, 0.6996, 0.7179], ["Ga", 0.7892, 0.9683, 0.8798], ["O", 0.2666, 0.2877, 0.8636], ["Ga", 0.361, 0.4805, 0.8719], ["O", 0.8806, 0.9202, 0.9073], ["Ga", 0.4583, 0.533, 0.7092], ["O", 0.7707, 0.1667, 0.7442], ["O", 0.3454, 0.9275, 0.9092], ["Ga", 0.3293, 0.8512, 0.9449], ["O", 0.0802, 0.0255, 0.7448], ["Ga", 0.2448, 0.6456, 0.7353], ["O", 0.8368, 0.7467, 0.7767], ["O", 0.6232, 0.0061, 0.6877], ["O", 0.3599, 0.2192, 0.6406], ["Ga", 0.023, 0.0809, 0.9248], ["O", 0.9503, 0.8077, 0.6982], ["O", 0.9916, 0.6683, 0.7594], ["O", 0.2061, 0.7899, 0.7268], ["Ga", 0.6337, 0.5047, 0.8313], ["O", 0.635, 0.1777, 0.809], ["O", 0.3732, 0.2046, 0.9619], ["O", 0.0967, 0.1212, 0.8114], ["O", 0.5112, 0.9915, 0.6372], ["O", 0.5808, 0.4519, 0.7937], ["O", 0.358, 0.4988, 0.9122], ["O", 0.3658, 0.6799, 0.7633], ["O", 0.9772, 0.3202, 0.6915], ["O", 0.199, 0.9892, 0.681], ["Ga", 0.0077, 0.2106, 0.793], ["Ga", 0.5329, 0.3654, 0.6577], ["O", 0.1808, 0.8377, 0.9621], ["O", 0.5327, 0.5111, 0.6369], ["O", 0.0899, 0.245, 0.7551], ["Ga", 0.8012, 0.8075, 0.9406], ["O", 0.3357, 0.7909, 0.6797], ["O", 0.4672, 0.3348, 0.9153], ["B", 0.0577, 0.598, 0.8916], ["O", 0.2975, 0.2447, 0.7461], ["Ga", 0.658, 0.4554, 0.714], ["Ga", 0.8103, 0.3144, 0.8216], ["Ga", 0.9687, 0.1887, 0.6649], ["O", 0.6581, 0.6766, 0.8227], ["O", 0.7425, 0.43, 0.8423], ["Ga", 0.7365, 0.9901, 0.7574], ["Ga", 0.8998, 0.433, 0.6807], ["Ga", 0.9155, 0.4702, 0.7551], ["O", 0.9628, 0.979, 0.959], ["O", 0.628, 0.8073, 0.6393], ["O", 0.4578, 0.8405, 0.805], ["O", 0.036, 0.4619, 0.8919], ["Ga", 0.9782, 0.9867, 0.7109], ["Ga", 0.6433, 0.6316, 0.7733], ["Ga", 0.9502, 0.9315, 0.8003], ["Ga", 0.6728, 0.6625, 0.6573], ["O", 0.0018, 0.4871, 0.6414], ["O", 0.9756, 0.4699, 0.9602], ["B", 0.1581, 0.1656, 0.7489], ["O", 0.5385, 0.4878, 0.8657], ["O", 0.1548, 0.3262, 0.9607], ["Ga", 0.4565, 0.7836, 0.8417], ["Ga", 0.6463, 0.1464, 0.7171], ["O", 0.7942, 0.9209, 0.728], ["Ga", 0.4739, 0.8193, 0.6537], ["O", 0.8445, 0.7322, 0.6384], ["O", 0.3197, 0.6622, 0.6361], ["O", 0.9756, 0.3163, 0.8177], ["O", 0.9659, 0.2149, 0.9154], ["O", 0.8586, 0.0295, 0.7875], ["Ga", 0.8683, 0.5374, 0.9385], ["Ga", 0.6578, 0.1482, 0.6555], ["Ga", 0.1665, 0.6555, 0.6559], ["O", 0.1295, 0.7863, 0.638], ["Ga", 0.5366, 0.2551, 0.9417], ["O", 0.8473, 0.5007, 0.7207], ["O", 0.5415, 0.9333, 0.76], ["O", 0.6567, 0.8494, 0.8529], ["Ga", 0.2387, 0.8723, 0.8739], ["O", 0.4593, 0.4944, 0.9619], ["O", 0.7854, 0.2397, 0.8643], ["O", 0.8234, 0.1712, 0.6397], ["O", 0.7136, 0.2767, 0.6866], ["O", 0.6531, 0.9795, 0.903], ["O", 0.6074, 0.7757, 0.775], ["Ga", 0.6064, 0.5128, 0.9023], ["B", 0.9655, 0.7507, 0.7773], ["Ga", 0.3179, 0.3392, 0.9391], ["O", 0.1125, 0.1841, 0.6954], ["O", 0.5003, 0.1882, 0.8739], ["O", 0.1281, 0.6883, 0.8695], ["O", 0.8788, 0.9958, 0.6765], ["O", 0.5802, 0.7031, 0.6882], ["O", 0.6913, 0.3806, 0.9619], ["B", 0.487, 0.791, 0.7738], ["O", 0.419, 0.9141, 0.8586], ["Ga", 0.303, 0.9196, 0.6974], ["O", 0.7057, 0.5217, 0.6763], ["Ga", 0.1997, 0.1507, 0.6623], ["Ga", 0.3381, 0.1939, 0.8862], ["Ga", 0.4056, 0.1695, 0.7408], ["Ga", 0.5196, 0.0357, 0.8891], ["Ga", 0.1078, 0.3492, 0.7198], ["O", 0.2015, 0.0213, 0.8678], ["O", 0.4476, 0.0739, 0.7144], ["O", 0.6408, 0.676, 0.9177], ["Ga", 0.6721, 0.0597, 0.9397], ["Ga", 0.7048, 0.8987, 0.6936], ["O", 0.8379, 0.6725, 0.9583], ["O", 0.4588, 0.3728, 0.6946], ["O", 0.2845, 0.5145, 0.7131], ["O", 0.207, 0.1741, 0.917], ["B", 0.7311, 0.7988, 0.8367], ["O", 0.8257, 0.1678, 0.9623], ["O", 0.4309, 0.1243, 0.7779], ["O", 0.6569, 0.8251, 0.9597], ["O", 0.6194, 0.1763, 0.92], ["Ga", 0.9601, 0.2858, 0.878], ["O", 0.0653, 0.0047, 0.6377]]}, "definitions": "The barrier for holes is the channel's valence edge less the insulator's, and that for electrons is the insulator's conduction edge less the channel's. By our own rule, the glass's valence edge passes over one filled level for every 20 anions, which in oxides usually puts it 0.2 to 0.7 eV under the highest, and with nitrogen can put it further. Its conduction edge passes over up to as many empty levels that are spread over fewer than ten atoms.", "run_times": ["r²SCAN and HSE06 on the channel's crystal (4 atoms): 11 s on 16 vCPUs (Intel Xeon).", "melt, quench and vibrations of the glass with PET-MAD, 6 runs (125 atoms): 2,130 to 3,550 s each on 4 vCPUs (AMD EPYC).", "r²SCAN relaxation of the glass in the DFT code, 6 runs (125 atoms): 171 to 814 s each on 16 vCPUs (AMD EPYC, Intel Xeon).", "levels of the glass in the DFT code, once with HSE06 and twice with dielectric-dependent PBE0, 6 runs (125 atoms): 427 to 790 s each on 16 vCPUs (AMD EPYC, Intel Xeon).", "melt and quench of the insulator on the channel with PET-MAD, 10 runs (307 atoms): 1,586 to 2,294 s each on 16 vCPUs (AMD EPYC).", "r²SCAN relaxation of the stack in the DFT code, 10 runs (397 atoms): 339 to 1,345 s each on 16 vCPUs (Intel Xeon)."]}